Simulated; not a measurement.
{"series": "a molecule that takes the H off one passivated site (at H164, a dangling bond on Si, backed by two C and one N) in a stack of nitrided SiO₂ on 4H-SiC(11-20), by the molecule", "what_changes": "the molecule", "about": "These values are gathered from the members' own records, and the series may have further members that aren't given here. A pair of members is compared in the methods that have both. The methods disagree on it if two put it in opposite orders, each by more than any stated margin, and it's otherwise too close to tell if one is within that margin. Signs are counted likewise. A percentage is null where the mean size is within the margin. Agreement between methods doesn't show that they're right.", "quantities": [{"quantity": "the barrier from the start, in eV", "methods_and_checks": [{"for": ["HF"], "about": "Plane-wave PAW DFT, with waves that fade out about a cutoff of 510 eV and end at 561, the one k-point (¼, ¼, ¼) and 0.01 eV of Gaussian smearing. A learned potential proposed each route, and r²SCAN and HSE06 each relaxed its ends and its elastic band, unless a member's note says otherwise. The other hybrids are single points on HSE06's path, and the other functionals on r²SCAN's. Each member has its own lowest route, so the partner atoms can differ, as well as what the series changes. A route has a start and an end. Each is this route's own local minimum, with the reactants or the products side by side, and their lowest form can lie well under it. A site alone was relaxed once from the clean stack's structure, with no search for lower forms. Against 10 measured activation energies of H₂'s reaction with dangling bonds and of the H's loss, with zero-point terms, HSE06 was 0.35 eV off on average (16% of their size). That missed our marks, but beat predicting no change between like cases. The others' mean misses were: HISS 0.36 eV (17%), r²SCAN 0.39 eV (18%). At the Si and Ge of a channel, its barriers counted from H₂ in the gas were on average 0.33 eV too low (21%), and its energies to free an H atom 0.48 eV too high (18%). Some of the measured barriers count from H₂ dissolved in the oxide, which could move that first error by 0.1 eV (6%) either way. Those are all in Si, SiGe, SiC or SiO₂, and no other material's, passivant's or step's energy was checked."}, {"for": ["H₂", "H₂O"], "about": "Plane-wave PAW DFT, with waves that fade out about a cutoff of 510 eV and end at 561, the one k-point (¼, ¼, ¼) and 0.01 eV of Gaussian smearing. A learned potential proposed each route, and r²SCAN and HSE06 each relaxed its ends and its elastic band, unless a member's note says otherwise. The other hybrids are single points on HSE06's path, and the other functionals on r²SCAN's. Each member has its own lowest route, so the partner atoms can differ, as well as what the series changes. A route has a start and an end. Each is this route's own local minimum, with the reactants or the products side by side, and their lowest form can lie well under it. Against 10 measured activation energies of H₂'s reaction with dangling bonds and of the H's loss, with zero-point terms, HSE06 was 0.35 eV off on average (16% of their size). That missed our marks, but beat predicting no change between like cases. The others' mean misses were: HISS 0.36 eV (17%), r²SCAN 0.39 eV (18%). At the Si and Ge of a channel, its barriers counted from H₂ in the gas were on average 0.33 eV too low (21%), and its energies to free an H atom 0.48 eV too high (18%). Some of the measured barriers count from H₂ dissolved in the oxide, which could move that first error by 0.1 eV (6%) either way. Those are all in Si, SiGe, SiC or SiO₂, and no other material's, passivant's or step's energy was checked."}], "members": [{"member": "HF", "HSE06": 1.39, "HISS": 1.52, "r²SCAN": 1.32, "r²SCAN+rVV10": 1.32, "RPBE": 1.12}, {"member": "H₂", "HSE06": 2.1, "HISS": 2.3, "r²SCAN": 2.05, "r²SCAN+rVV10": 2.04, "RPBE": 1.94}, {"member": "H₂O", "note": "In HSE06 and r²SCAN the program warned that an end may lie above its minimum, which would make the barrier from it too low.", "HSE06": 0.56, "HISS": 0.73, "r²SCAN": 0.51, "r²SCAN+rVV10": 0.5, "RPBE": 0.38}], "agreement": {"margin": 0.05, "all methods": {"on_each_member's_sign": {"agree": 3, "disagree": 0}, "on_each_pair's_order": {"agree": 3, "disagree": 0}}, "HISS against HSE06": {"on_each_member's_sign": {"agree": 3, "disagree": 0}, "on_each_pair's_order": {"agree": 3, "disagree": 0}, "mean_difference": 0.167, "mean_absolute_difference_as_percent_of_the_mean_size": 12.3, "mean_absolute_difference_in_changes_between_members_as_percent_of_their_mean_size": 4.5}, "r²SCAN against HSE06": {"on_each_member's_sign": {"agree": 3, "disagree": 0}, "on_each_pair's_order": {"agree": 3, "disagree": 0}, "mean_difference": -0.0567, "mean_absolute_difference_as_percent_of_the_mean_size": 4.2, "mean_absolute_difference_in_changes_between_members_as_percent_of_their_mean_size": 1.3}, "r²SCAN+rVV10 against HSE06": {"on_each_member's_sign": {"agree": 3, "disagree": 0}, "on_each_pair's_order": {"agree": 3, "disagree": 0}, "mean_difference": -0.0633, "mean_absolute_difference_as_percent_of_the_mean_size": 4.7, "mean_absolute_difference_in_changes_between_members_as_percent_of_their_mean_size": 0.6}, "RPBE against HSE06": {"on_each_member's_sign": {"agree": 3, "disagree": 0}, "on_each_pair's_order": {"agree": 3, "disagree": 0}, "mean_difference": -0.203, "mean_absolute_difference_as_percent_of_the_mean_size": 15.1, "mean_absolute_difference_in_changes_between_members_as_percent_of_their_mean_size": 7.1}}}, {"quantity": "the reverse barrier, in eV", "methods_and_checks": [{"for": ["HF"], "about": "Plane-wave PAW DFT, with waves that fade out about a cutoff of 510 eV and end at 561, the one k-point (¼, ¼, ¼) and 0.01 eV of Gaussian smearing. A learned potential proposed each route, and r²SCAN and HSE06 each relaxed its ends and its elastic band, unless a member's note says otherwise. The other hybrids are single points on HSE06's path, and the other functionals on r²SCAN's. Each member has its own lowest route, so the partner atoms can differ, as well as what the series changes. A route has a start and an end. Each is this route's own local minimum, with the reactants or the products side by side, and their lowest form can lie well under it. A site alone was relaxed once from the clean stack's structure, with no search for lower forms. Against 10 measured activation energies of H₂'s reaction with dangling bonds and of the H's loss, with zero-point terms, HSE06 was 0.35 eV off on average (16% of their size). That missed our marks, but beat predicting no change between like cases. The others' mean misses were: HISS 0.36 eV (17%), r²SCAN 0.39 eV (18%). At the Si and Ge of a channel, its barriers counted from H₂ in the gas were on average 0.33 eV too low (21%), and its energies to free an H atom 0.48 eV too high (18%). Some of the measured barriers count from H₂ dissolved in the oxide, which could move that first error by 0.1 eV (6%) either way. Those are all in Si, SiGe, SiC or SiO₂, and no other material's, passivant's or step's energy was checked."}, {"for": ["H₂", "H₂O"], "about": "Plane-wave PAW DFT, with waves that fade out about a cutoff of 510 eV and end at 561, the one k-point (¼, ¼, ¼) and 0.01 eV of Gaussian smearing. A learned potential proposed each route, and r²SCAN and HSE06 each relaxed its ends and its elastic band, unless a member's note says otherwise. The other hybrids are single points on HSE06's path, and the other functionals on r²SCAN's. Each member has its own lowest route, so the partner atoms can differ, as well as what the series changes. A route has a start and an end. Each is this route's own local minimum, with the reactants or the products side by side, and their lowest form can lie well under it. Against 10 measured activation energies of H₂'s reaction with dangling bonds and of the H's loss, with zero-point terms, HSE06 was 0.35 eV off on average (16% of their size). That missed our marks, but beat predicting no change between like cases. The others' mean misses were: HISS 0.36 eV (17%), r²SCAN 0.39 eV (18%). At the Si and Ge of a channel, its barriers counted from H₂ in the gas were on average 0.33 eV too low (21%), and its energies to free an H atom 0.48 eV too high (18%). Some of the measured barriers count from H₂ dissolved in the oxide, which could move that first error by 0.1 eV (6%) either way. Those are all in Si, SiGe, SiC or SiO₂, and no other material's, passivant's or step's energy was checked."}], "members": [{"member": "HF", "HSE06": 2.01, "HISS": 2.17, "r²SCAN": 2.01, "r²SCAN+rVV10": 2.0, "RPBE": 1.88}, {"member": "H₂", "HSE06": 2.64, "HISS": 2.8, "r²SCAN": 2.62, "r²SCAN+rVV10": 2.61, "RPBE": 2.6}, {"member": "H₂O", "note": "In HSE06 and r²SCAN the program warned that an end may lie above its minimum, which would make the barrier from it too low.", "HSE06": 2.47, "HISS": 2.63, "r²SCAN": 2.52, "r²SCAN+rVV10": 2.5, "RPBE": 2.46}], "agreement": {"margin": 0.05, "all methods": {"on_each_member's_sign": {"agree": 3, "disagree": 0}, "on_each_pair's_order": {"agree": 3, "disagree": 0}}, "HISS against HSE06": {"on_each_member's_sign": {"agree": 3, "disagree": 0}, "on_each_pair's_order": {"agree": 3, "disagree": 0}, "mean_difference": 0.16, "mean_absolute_difference_as_percent_of_the_mean_size": 6.7, "mean_absolute_difference_in_changes_between_members_as_percent_of_their_mean_size": 0.0}, "r²SCAN against HSE06": {"on_each_member's_sign": {"agree": 3, "disagree": 0}, "on_each_pair's_order": {"agree": 3, "disagree": 0}, "mean_difference": 0.01, "mean_absolute_difference_as_percent_of_the_mean_size": 1.0, "mean_absolute_difference_in_changes_between_members_as_percent_of_their_mean_size": 11.1}, "r²SCAN+rVV10 against HSE06": {"on_each_member's_sign": {"agree": 3, "disagree": 0}, "on_each_pair's_order": {"agree": 3, "disagree": 0}, "mean_difference": -0.00333, "mean_absolute_difference_as_percent_of_the_mean_size": 1.0, "mean_absolute_difference_in_changes_between_members_as_percent_of_their_mean_size": 9.5}, "RPBE against HSE06": {"on_each_member's_sign": {"agree": 3, "disagree": 0}, "on_each_pair's_order": {"agree": 3, "disagree": 0}, "mean_difference": -0.06, "mean_absolute_difference_as_percent_of_the_mean_size": 2.5, "mean_absolute_difference_in_changes_between_members_as_percent_of_their_mean_size": 19.0}}}, {"quantity": "the reaction energy, in eV", "methods_and_checks": [{"for": ["HF"], "about": "Plane-wave PAW DFT, with waves that fade out about a cutoff of 510 eV and end at 561, the one k-point (¼, ¼, ¼) and 0.01 eV of Gaussian smearing. A learned potential proposed each route, and r²SCAN and HSE06 each relaxed its ends and its elastic band, unless a member's note says otherwise. The other hybrids are single points on HSE06's path, and the other functionals on r²SCAN's. Each member has its own lowest route, so the partner atoms can differ, as well as what the series changes. A route has a start and an end. Each is this route's own local minimum, with the reactants or the products side by side, and their lowest form can lie well under it. A site alone was relaxed once from the clean stack's structure, with no search for lower forms. Against 10 measured activation energies of H₂'s reaction with dangling bonds and of the H's loss, with zero-point terms, HSE06 was 0.35 eV off on average (16% of their size). That missed our marks, but beat predicting no change between like cases. The others' mean misses were: HISS 0.36 eV (17%), r²SCAN 0.39 eV (18%). At the Si and Ge of a channel, its barriers counted from H₂ in the gas were on average 0.33 eV too low (21%), and its energies to free an H atom 0.48 eV too high (18%). Some of the measured barriers count from H₂ dissolved in the oxide, which could move that first error by 0.1 eV (6%) either way. Those are all in Si, SiGe, SiC or SiO₂, and no other material's, passivant's or step's energy was checked."}, {"for": ["H₂", "H₂O"], "about": "Plane-wave PAW DFT, with waves that fade out about a cutoff of 510 eV and end at 561, the one k-point (¼, ¼, ¼) and 0.01 eV of Gaussian smearing. A learned potential proposed each route, and r²SCAN and HSE06 each relaxed its ends and its elastic band, unless a member's note says otherwise. The other hybrids are single points on HSE06's path, and the other functionals on r²SCAN's. Each member has its own lowest route, so the partner atoms can differ, as well as what the series changes. A route has a start and an end. Each is this route's own local minimum, with the reactants or the products side by side, and their lowest form can lie well under it. Against 10 measured activation energies of H₂'s reaction with dangling bonds and of the H's loss, with zero-point terms, HSE06 was 0.35 eV off on average (16% of their size). That missed our marks, but beat predicting no change between like cases. The others' mean misses were: HISS 0.36 eV (17%), r²SCAN 0.39 eV (18%). At the Si and Ge of a channel, its barriers counted from H₂ in the gas were on average 0.33 eV too low (21%), and its energies to free an H atom 0.48 eV too high (18%). Some of the measured barriers count from H₂ dissolved in the oxide, which could move that first error by 0.1 eV (6%) either way. Those are all in Si, SiGe, SiC or SiO₂, and no other material's, passivant's or step's energy was checked."}], "members": [{"member": "HF", "HSE06": -0.61, "HISS": -0.64, "r²SCAN": -0.69, "r²SCAN+rVV10": -0.67, "RPBE": -0.76}, {"member": "H₂", "HSE06": -0.53, "HISS": -0.49, "r²SCAN": -0.56, "r²SCAN+rVV10": -0.57, "RPBE": -0.66}, {"member": "H₂O", "note": "In HSE06 and r²SCAN the program warned that an end may lie above its minimum, which would make the barrier from it too low.", "HSE06": -1.91, "HISS": -1.9, "r²SCAN": -2.01, "r²SCAN+rVV10": -2.01, "RPBE": -2.08}], "agreement": {"margin": 0.05, "all methods": {"on_each_member's_sign": {"agree": 3, "disagree": 0}, "on_each_pair's_order": {"agree": 3, "disagree": 0}}, "HISS against HSE06": {"on_each_member's_sign": {"agree": 3, "disagree": 0}, "on_each_pair's_order": {"agree": 3, "disagree": 0}, "mean_difference": 0.00667, "mean_absolute_difference_as_percent_of_the_mean_size": 2.6, "mean_absolute_difference_in_changes_between_members_as_percent_of_their_mean_size": 5.1}, "r²SCAN against HSE06": {"on_each_member's_sign": {"agree": 3, "disagree": 0}, "on_each_pair's_order": {"agree": 3, "disagree": 0}, "mean_difference": -0.07, "mean_absolute_difference_as_percent_of_the_mean_size": 6.9, "mean_absolute_difference_in_changes_between_members_as_percent_of_their_mean_size": 5.1}, "r²SCAN+rVV10 against HSE06": {"on_each_member's_sign": {"agree": 3, "disagree": 0}, "on_each_pair's_order": {"agree": 3, "disagree": 0}, "mean_difference": -0.0667, "mean_absolute_difference_as_percent_of_the_mean_size": 6.6, "mean_absolute_difference_in_changes_between_members_as_percent_of_their_mean_size": 4.3}, "RPBE against HSE06": {"on_each_member's_sign": {"agree": 3, "disagree": 0}, "on_each_pair's_order": {"agree": 3, "disagree": 0}, "mean_difference": -0.15, "mean_absolute_difference_as_percent_of_the_mean_size": 14.8, "mean_absolute_difference_in_changes_between_members_as_percent_of_their_mean_size": 2.9}}}, {"quantity": "the top's height over the separated reactants, with the site neutral, any molecule in the gas and any carrier at the band edge of 4H-SiC, in eV", "methods_and_checks": [{"for": ["HF"], "about": "Plane-wave PAW DFT, with waves that fade out about a cutoff of 510 eV and end at 561, the one k-point (¼, ¼, ¼) and 0.01 eV of Gaussian smearing. A learned potential proposed each route, and r²SCAN and HSE06 each relaxed its ends and its elastic band, unless a member's note says otherwise. The other hybrids are single points on HSE06's path, and the other functionals on r²SCAN's. Each member has its own lowest route, so the partner atoms can differ, as well as what the series changes. A route has a start and an end. Each is this route's own local minimum, with the reactants or the products side by side, and their lowest form can lie well under it. A site alone was relaxed once from the clean stack's structure, with no search for lower forms. Against 10 measured activation energies of H₂'s reaction with dangling bonds and of the H's loss, with zero-point terms, HSE06 was 0.35 eV off on average (16% of their size). That missed our marks, but beat predicting no change between like cases. The others' mean misses were: HISS 0.36 eV (17%), r²SCAN 0.39 eV (18%). At the Si and Ge of a channel, its barriers counted from H₂ in the gas were on average 0.33 eV too low (21%), and its energies to free an H atom 0.48 eV too high (18%). Some of the measured barriers count from H₂ dissolved in the oxide, which could move that first error by 0.1 eV (6%) either way. Those are all in Si, SiGe, SiC or SiO₂, and no other material's, passivant's or step's energy was checked."}, {"for": ["H₂", "H₂O"], "about": "Plane-wave PAW DFT, with waves that fade out about a cutoff of 510 eV and end at 561, the one k-point (¼, ¼, ¼) and 0.01 eV of Gaussian smearing. A learned potential proposed each route, and r²SCAN and HSE06 each relaxed its ends and its elastic band, unless a member's note says otherwise. The other hybrids are single points on HSE06's path, and the other functionals on r²SCAN's. Each member has its own lowest route, so the partner atoms can differ, as well as what the series changes. A route has a start and an end. Each is this route's own local minimum, with the reactants or the products side by side, and their lowest form can lie well under it. Against 10 measured activation energies of H₂'s reaction with dangling bonds and of the H's loss, with zero-point terms, HSE06 was 0.35 eV off on average (16% of their size). That missed our marks, but beat predicting no change between like cases. The others' mean misses were: HISS 0.36 eV (17%), r²SCAN 0.39 eV (18%). At the Si and Ge of a channel, its barriers counted from H₂ in the gas were on average 0.33 eV too low (21%), and its energies to free an H atom 0.48 eV too high (18%). Some of the measured barriers count from H₂ dissolved in the oxide, which could move that first error by 0.1 eV (6%) either way. Those are all in Si, SiGe, SiC or SiO₂, and no other material's, passivant's or step's energy was checked."}], "members": [{"member": "HF", "HSE06": 2.12, "HISS": 2.16, "r²SCAN": 1.86, "r²SCAN+rVV10": 1.68, "RPBE": 2.43}, {"member": "H₂", "HSE06": 2.83, "HISS": 2.95, "r²SCAN": 2.74, "r²SCAN+rVV10": 2.63, "RPBE": 3.03}, {"member": "H₂O", "note": "In HSE06 and r²SCAN the program warned that an end may lie above its minimum, which would make the barrier from it too low.", "HSE06": 1.94, "HISS": 1.99, "r²SCAN": 1.67, "r²SCAN+rVV10": 1.43, "RPBE": 2.4}], "agreement": {"margin": 0.05, "all methods": {"on_each_member's_sign": {"agree": 3, "disagree": 0}, "on_each_pair's_order": {"agree": 2, "disagree": 0, "too_close_to_tell": 1}}, "HISS against HSE06": {"on_each_member's_sign": {"agree": 3, "disagree": 0}, "on_each_pair's_order": {"agree": 3, "disagree": 0}, "mean_difference": 0.07, "mean_absolute_difference_as_percent_of_the_mean_size": 3.0, "mean_absolute_difference_in_changes_between_members_as_percent_of_their_mean_size": 9.0}, "r²SCAN against HSE06": {"on_each_member's_sign": {"agree": 3, "disagree": 0}, "on_each_pair's_order": {"agree": 3, "disagree": 0}, "mean_difference": -0.207, "mean_absolute_difference_as_percent_of_the_mean_size": 9.0, "mean_absolute_difference_in_changes_between_members_as_percent_of_their_mean_size": 20.2}, "r²SCAN+rVV10 against HSE06": {"on_each_member's_sign": {"agree": 3, "disagree": 0}, "on_each_pair's_order": {"agree": 3, "disagree": 0}, "mean_difference": -0.383, "mean_absolute_difference_as_percent_of_the_mean_size": 16.7, "mean_absolute_difference_in_changes_between_members_as_percent_of_their_mean_size": 34.8}, "RPBE against HSE06": {"on_each_member's_sign": {"agree": 3, "disagree": 0}, "on_each_pair's_order": {"agree": 2, "disagree": 0, "too_close_to_tell": 1}, "mean_difference": 0.323, "mean_absolute_difference_as_percent_of_the_mean_size": 14.1, "mean_absolute_difference_in_changes_between_members_as_percent_of_their_mean_size": 29.2}}}]}